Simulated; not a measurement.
{"formula": "Na2TbMoO4(PO4)", "space_group": "Ibca", "property": "phonon spectrum", "method": {"name": "harmonic phonons by finite displacements in r²SCAN", "program": "Our DFT code for the forces and phonopy 4.13 for the interpolation, with our own scripts for the force constants and sums", "known_error": "In our tests of r²SCAN, 11 of 136 crystals with a measured structure had an imaginary mode, and in 7 crystals whose lowest mode was at 20i to 73i cm⁻¹, VASP's lay within 9 cm⁻¹ of it."}, "notes": ["The LO–TO splitting is from Born charges and ε∞ found by perturbation theory in our DFT code with r²SCAN.", "The zone's boundary is listed only where a wave doubles the cell.", "A negative frequency is an imaginary one.", "Wavevectors q are in the reciprocal axes of the conventional cell.", "Our tests of these vibrations against measurement had no crystal with a partly filled 4f shell in the core.", "The remaining notes are on the crystal's structure and ground state.", "Tb is calculated as trivalent, with its 4f electrons held in the core, so their moment and levels are left out. Its PAW file is pslibrary's, regenerated with an added f projector that was set by agreement with VASP.", "Tb's filled 4f level can really lie above the anions' bands, and narrow the gap greatly.", "The gap in r²SCAN is usually too narrow, unless a real 4f level lies inside it."], "caution": "Some of these results are doubtful; see the notes after them.", "structure": {"cell": {"a": 6.921, "b": 12.119, "c": 17.91}, "sites": [["Na", "16f", 0.0096, 0.0498, 0.154], ["Tb", "8d", 0.25, 0.3209, 0], ["Mo", "8e", 0, 0.25, 0.3205], ["P", "8d", 0.25, 0.0684, 0], ["O", "16f", 0.0365, 0.1301, 0.7673], ["O", "16f", 0.0757, 0.1471, 0.0077], ["O", "16f", 0.2077, 0.2282, 0.3774], ["O", "16f", 0.238, 0.0072, 0.5687]], "relaxed_in": "r²SCAN", "starting_structure": "a calculated one from the Materials Project"}, "values": {"has_imaginary_modes": null, "highest_frequency_cm-1": 1150, "optical_frequencies_at_gamma_cm-1": [31, 35, 42, 42, 46, 54, 55, 63, 64, 67, 68, 71, 75, 78, 80, 81, 81, 92, 93, 95, 98, 98, 100, 103, 104, 107, 108, 119, 121, 123, 128, 131, 132, 135, 137, 141, 142, 145, 163, 163, 165, 168, 168, 170, 171, 171, 172, 173, 178, 184, 186, 190, 190, 196, 199, 202, 203, 211, 212, 214, 216, 222, 230, 231, 233, 235, 235, 236, 239, 242, 243, 248, 259, 263, 270, 273, 274, 304, 304, 305, 310, 311, 314, 316, 320, 321, 326, 328, 335, 338, 338, 346, 355, 362, 362, 367, 367, 370, 372, 375, 378, 386, 394, 408, 414, 474, 480, 493, 517, 525, 533, 543, 546, 562, 569, 590, 600, 609, 623, 626, 642, 796, 799, 830, 834, 835, 835, 851, 867, 871, 881, 886, 922, 928, 929, 932, 932, 967, 972, 972, 974, 980, 992, 1015, 1027, 1050, 1051, 1063, 1078, 1080, 1081, 1082, 1144], "frequencies_at_zone_boundary_cm-1": {"q = (0, 0, 1)": [-11, -10, 23, 37, 42, 49, 50, 54, 57, 58, 61, 62, 71, 74, 78, 80, 86, 88, 88, 89, 90, 93, 99, 99, 103, 105, 105, 107, 109, 119, 120, 121, 121, 125, 126, 129, 130, 132, 134, 136, 142, 144, 149, 153, 156, 159, 162, 164, 167, 168, 172, 178, 183, 190, 195, 201, 203, 204, 208, 208, 209, 211, 221, 223, 227, 228, 235, 237, 239, 239, 241, 241, 245, 245, 253, 254, 262, 273, 274, 288, 304, 304, 309, 312, 312, 315, 316, 323, 324, 330, 330, 334, 336, 337, 349, 356, 356, 364, 366, 366, 371, 374, 378, 379, 385, 387, 407, 414, 473, 481, 493, 518, 525, 535, 543, 544, 562, 574, 590, 599, 609, 623, 629, 642, 795, 799, 830, 833, 849, 850, 851, 871, 878, 881, 909, 929, 930, 931, 931, 932, 967, 972, 972, 974, 980, 992, 1015, 1027, 1050, 1051, 1067, 1074, 1078, 1081, 1104, 1150], "q = (1/2, 1/2, 0)": [-5, -5, 34, 34, 58, 58, 60, 60, 66, 66, 69, 69, 77, 77, 80, 80, 81, 81, 89, 89, 94, 94, 102, 102, 104, 104, 105, 105, 122, 122, 127, 127, 130, 130, 135, 135, 144, 144, 144, 144, 152, 152, 158, 158, 160, 160, 164, 164, 172, 172, 178, 178, 187, 187, 192, 192, 202, 202, 206, 206, 212, 212, 219, 219, 222, 222, 231, 231, 238, 238, 244, 244, 246, 246, 250, 250, 269, 269, 273, 273, 311, 311, 313, 313, 315, 315, 315, 315, 322, 322, 324, 324, 345, 345, 348, 348, 359, 359, 365, 365, 379, 379, 381, 381, 393, 393, 393, 393, 490, 490, 490, 490, 542, 542, 542, 542, 578, 578, 579, 579, 626, 626, 627, 627, 811, 811, 830, 830, 844, 844, 857, 857, 889, 889, 890, 890, 930, 930, 931, 931, 968, 968, 968, 968, 1026, 1026, 1026, 1026, 1062, 1062, 1065, 1065, 1096, 1096, 1099, 1099], "q = (1/2, 0, 1/2)": [24, 24, 28, 28, 36, 36, 61, 61, 64, 64, 73, 73, 77, 77, 78, 78, 83, 83, 86, 86, 88, 88, 94, 94, 111, 111, 116, 116, 122, 122, 126, 126, 130, 130, 135, 135, 142, 142, 144, 144, 150, 150, 154, 154, 162, 162, 166, 166, 170, 170, 182, 182, 191, 191, 193, 193, 201, 201, 207, 207, 213, 213, 218, 218, 226, 226, 230, 230, 237, 237, 242, 242, 245, 245, 254, 254, 263, 263, 272, 272, 309, 309, 312, 312, 314, 314, 319, 319, 320, 320, 324, 324, 344, 344, 349, 349, 362, 362, 362, 362, 378, 378, 382, 382, 392, 392, 394, 394, 482, 482, 501, 501, 542, 542, 543, 543, 578, 578, 579, 579, 618, 618, 634, 634, 817, 817, 819, 819, 854, 854, 860, 860, 868, 868, 902, 902, 929, 929, 932, 932, 968, 968, 968, 968, 1014, 1014, 1051, 1051, 1063, 1063, 1066, 1066, 1073, 1073, 1108, 1108], "q = (0, 1/2, 1/2)": [26, 26, 38, 38, 48, 48, 54, 54, 63, 63, 65, 65, 70, 70, 76, 76, 80, 80, 87, 87, 95, 95, 98, 98, 101, 101, 103, 103, 110, 110, 116, 116, 124, 124, 128, 128, 132, 132, 141, 141, 148, 148, 153, 153, 159, 159, 170, 170, 171, 171, 176, 176, 187, 187, 188, 188, 200, 200, 207, 207, 211, 211, 222, 222, 228, 228, 232, 232, 234, 234, 238, 238, 247, 247, 263, 263, 269, 269, 287, 287, 304, 304, 311, 311, 314, 314, 318, 318, 324, 324, 331, 331, 338, 338, 355, 355, 362, 362, 365, 365, 373, 373, 379, 379, 388, 388, 411, 411, 476, 476, 505, 505, 529, 529, 545, 545, 566, 566, 595, 595, 622, 622, 634, 634, 797, 797, 832, 832, 842, 842, 863, 863, 877, 877, 915, 915, 931, 931, 931, 931, 969, 969, 974, 974, 985, 985, 1022, 1022, 1051, 1051, 1068, 1068, 1085, 1085, 1133, 1133]}, "dispersion_cm-1": {"(ζ, 0, 0)": {"ζ = 0": [0, 0, 0, 31, 35, 42, 45, 54, 55, 56, 63, 64, 67, 68, 71, 75, 80, "…", 1078, 1081, 1081, 1082, 1144], "ζ = 1/2*": [12, 25, 26, 28, 38, 49, 54, 57, 65, 66, 70, 72, 75, 77, 77, "…", 1068, 1071, 1075, 1108, 1108], "ζ = 3/4*": [-12, 21, 37, 42, 43, 48, 55, 60, 62, 64, 65, 71, 73, 74, 79, "…", 1071, 1075, 1075, 1077, 1091, 1137], "ζ = 1": [-11, -10, 23, 37, 42, 49, 50, 54, 57, 58, 61, 62, 71, 74, 78, "…", 1074, 1078, 1081, 1104, 1150]}, "(0, ζ, 0)": {"ζ = 0": [0, 0, 0, 34, 35, 42, 42, 46, 54, 55, 63, 64, 68, 71, 75, 78, 80, "…", 1080, 1081, 1082, 1132, 1144], "ζ = 1/2*": [18, 30, 42, 43, 46, 47, 51, 52, 60, 63, 64, 66, 69, 73, 73, "…", 1073, 1078, 1090, 1126, 1142], "ζ = 1": [-11, -10, 23, 37, 42, 49, 50, 54, 57, 58, 61, 62, 71, 74, 78, "…", 1074, 1078, 1081, 1104, 1150]}, "(0, 0, ζ)": {"ζ = 0": [0, 0, 0, 31, 35, 42, 42, 46, 54, 55, 63, 64, 67, 71, 72, 75, 78, "…", 1078, 1080, 1082, 1103, 1144], "ζ = 1/2*": [8, 13, 21, 22, 42, 43, 49, 51, 55, 58, 61, 63, 69, 73, 76, "…", 1077, 1078, 1081, 1103, 1147], "ζ = 1": [-11, -10, 23, 37, 42, 49, 50, 54, 57, 58, 61, 62, 71, 74, 78, "…", 1074, 1078, 1081, 1104, 1150]}}, "density_of_states": {"bin_width_cm-1": 100, "percent_of_modes": [15, 21, 15, 17, 3, 6, 3, 0, 7, 6, 6, 1], "percent_imaginary": "<0.1"}, "mean_frequency_cm-1": null, "zero_point_energy_meV_per_atom": null, "vibrational_entropy_J_per_K_mol_atoms": null, "isochoric_heat_capacity_J_per_K_mol_atoms": null}, "ground_state": {"method": "r²SCAN", "program": "our DFT code", "energy_above_hull_meV_per_atom": 23, "magnetic_order_without_4f_moments": "none"}, "notes_on_the_results": {"notes": ["The force constants are from frozen waves at 5 distinct wavevectors, on a superlattice that is at least 13 Å across. One more wave was calculated, where the interpolation was imaginary.", "It isn't settled whether any mode is imaginary. The lowest calculated mode is 13i cm⁻¹ at q = (1/3, 0, 1). That mode's stiffness is within the calculation's noise of zero. It has 39% of its kinetic energy on Na, 28% on Mo and 25% on O. Na moves furthest.", "The optical frequencies at Γ are without the shift of the longitudinal modes, which takes none above the highest.", "The sums over the modes don't count as values, since they need every mode to be real, which is in doubt. With every imaginary mode taken as a real one of the same size, the sums over the zone give a mean frequency of 392 cm⁻¹, a zero-point energy of 72.9 meV per atom, and at 298 K an entropy of 22.9 and a heat capacity of 18.3 J/(K·mol of atoms). The lowest gap in the spectrum runs from 414 to 473 cm⁻¹.", "The dispersion's lines are in the reciprocal axes of the conventional cell, and run from Γ up to the wave that doubles the primitive cell. A point with * is interpolated, which is least sure for the lowest branches, and can make a real mode imaginary. At ζ = 0 the longitudinal modes have their shift for that direction. Here the interpolation may well make the lowest modes too soft. Only the lowest and the highest modes are listed, and … stands for the rest."]}, "run_times": {"this_property": ["Our DFT code, r²SCAN single point, 223 runs: from 15 s (52 atoms, 24 k-points) to 3.0 min (156 atoms, 8 k-points) on 16 vCPUs, summing to 4.8 h.", "Our DFT code, r²SCAN DFPT permittivity and Born charges with their ground state (52 atoms, 16 k-points): 13 min on 16 vCPUs (Intel Xeon).", "phonopy, phonon spectrum and thermal properties from given force constants (52 atoms): 44 s on 4 vCPUs (Intel Xeon).", "phonopy, phonon density of states from given force constants (52 atoms): 7 s on 4 vCPUs (Intel Xeon).", "phonopy, phonon dispersion from given force constants (52 atoms): 3 s on 4 vCPUs (Intel Xeon).", "Together these used 81 vCPU-hours."]}}